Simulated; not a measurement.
{"formula": "NbSe3", "space_group": "P2_1/m", "property": "relaxed structure and ground state", "method": {"name": "vdW-DF2", "program": "VASP 6.6.1", "in_general": "The crystal is relaxed with density functional theory in VASP, a plane-wave PAW code, using vdW-DF2, a nonlocal van der Waals functional, with spin. DFT starts from a learned potential's guess (PET-MAD or PET-OMat) where that lies near the starting structure, and from the starting structure too where the guess goes far. A few collinear magnetic orders are tried wherever a moment survives, and the relaxation keeps the starting symmetry unless such an order lowers it. All this is at 0 K, for perfectly ordered crystals, without zero-point energy, spin–orbit coupling or a Hubbard U. VASP gives the energies, forces and stresses, and our own optimiser moves the atoms and the cell, with the stress corrected for the finite cutoff."}, "values": {"volume_Å3_per_atom": 24.84, "density_g_per_cm3": 5.51, "formation_energy_eV_per_atom": -0.604, "band_gap_eV": 0.0, "magnetic_order": "none"}, "structure": {"cell": {"a": 10.54, "b": 3.628, "c": 16.342, "beta": 107.43}, "sites": [["Nb", "2e", 0.03, 0.25, 0.3824], ["Nb", "2e", 0.338, 0.25, 0.0416], ["Nb", "2e", 0.391, 0.25, 0.7035], ["Se", "2e", 0.1218, 0.25, 0.5651], ["Se", "2e", 0.4095, 0.25, 0.2251], ["Se", "2e", 0.4629, 0.25, 0.9079], ["Se", "2e", 0.5807, 0.25, 0.4125], ["Se", "2e", 0.7642, 0.25, 0.5903], ["Se", "2e", 0.7734, 0.25, 0.2544], ["Se", "2e", 0.8212, 0.25, 0.0699], ["Se", "2e", 0.8332, 0.25, 0.9225], ["Se", "2e", 0.9381, 0.25, 0.7352]], "relaxed_in": "vdW-DF2", "starting_structure": "a measured one from the Crystallography Open Database", "before_relaxation": {"space_group": "P2_1/m", "cell": {"a": 10.009, "b": 3.48, "c": 15.497, "beta": 108.04}, "sites": [["Nb", "2e", 0.0347, 0.25, 0.3815], ["Nb", "2e", 0.3329, 0.25, 0.0387], ["Nb", "2e", 0.3897, 0.25, 0.7059], ["Se", "2e", 0.1244, 0.25, 0.5665], ["Se", "2e", 0.4029, 0.25, 0.2241], ["Se", "2e", 0.4613, 0.25, 0.9054], ["Se", "2e", 0.5775, 0.25, 0.4131], ["Se", "2e", 0.7533, 0.25, 0.5877], ["Se", "2e", 0.7785, 0.25, 0.2512], ["Se", "2e", 0.8312, 0.25, 0.0755], ["Se", "2e", 0.842, 0.25, 0.9246], ["Se", "2e", 0.9355, 0.25, 0.739]]}}, "measured": ["Measured at 145 K: a = 10.009 Å, b = 3.480 Å, c = 15.497 Å and β = 108.04° (Hodeau et al., Journal of Physics C Solid State Physics, 1978; COD 1009037). The relaxed volume is 16.2% larger. In the measured cell, the relaxed fractional coordinates put every atom within 0.11 Å of its measured place."], "notes_on_the_results": {"notes": ["Relaxed NbSe₃: space group P2_1/m, 24 atoms in the primitive cell, 24.84 Å³ per atom, 5.51 g/cm³", "Neighbours: Nb1 and Nb2 have 8 Se at 2.71 to 2.88 Å. Nb3 has 8 Se at 2.70 to 3.20 Å. Se1 has 4 Nb (2 at 2.72, 1 at 2.85 and 1 at 3.05 Å). Se2 has 3 Nb (2 at 2.76 and 1 at 2.86 Å) and 1 Se at 3.05 Å. Se3 has 4 Nb (2 at 2.71, 1 at 2.87 and 1 at 3.20 Å). Se4 has 2 Nb at 2.70 Å and 2 Se at 2.97 and 3.05 Å. Se5 has 2 Se at 2.52 and 2.97 Å and 2 Nb at 2.76 Å. Se6 has 3 Nb (2 at 2.74 and 1 at 2.88 Å). Se7, Se8 and Se9 have 1 Se at 2.45 to 2.52 Å and 2 Nb at 2.74 to 2.76 Å. The shortest Nb–Nb distance is 3.63 Å.", "The strongest bonds, judged by their lengths, form layers, and the shortest contact between those is Se–Se at 3.55 Å.", "DFT ends in this structure both from the starting structure and from a learned potential's guess.", "Formation energy: −0.604 eV per atom, from bcc Nb (space group Im-3m) and trigonal Se (space group P3_121).", "Magnetism: no moments. No lower state came from starting with parallel spins.", "Band gap (vdW-DF2): none, so it is a metal. The density of states at the Fermi level, averaged over about 0.1 eV, is 0.21 per eV per atom."]}, "run_times": {"this_calculation": ["The learned potential PET-MAD, first guess at the structure, which DFT may not use (24 atoms): 16 s on 4 vCPUs (AMD EPYC).", "VASP, vdW-DF2 single point, 4 runs (24 atoms, light settings): from 84 s (12 k-points, spin-polarised) to 4.8 min (36 k-points, spin-polarised) on 32 vCPUs, summing to 12 min.", "The learned potential PET-OMat, finite-difference Hessian to precondition DFT's relaxation, 3 runs (24 atoms): 13 s each on 4 vCPUs (AMD EPYC), summing to 39 s.", "VASP, vdW-DF2 relaxation, 3 runs (24 atoms): from 12 min (18 k-points, 7 steps) to 28 min (84 k-points, 3 steps) on 32 vCPUs (AMD EPYC), summing to 65 min.", "VASP, vdW-DF2 single point with band energies (24 atoms, 72 k-points, bands at 79 k-points): 13 min on 32 vCPUs (AMD EPYC).", "Together these used 47 vCPU-hours."]}}